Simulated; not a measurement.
{"formula": "La10Bi3Sb3", "space_group": "P-62m", "property": "Mössbauer parameters", "of": {"nucleus": "121Sb"}, "method": {"name": "r²SCAN+rVV10", "program": "dft", "known_error": "In our tests its isomer shifts missed 16 measured ones by 0.5 mm/s on average, and its quadrupole couplings missed 83 measured ones of various elements, three of them Sb's, by 10% in the median."}, "notes": ["The parameters are for atoms at rest. Velocities are for the γ ray of 37.13 keV. The coupling is eQVzz, for the ground level's tabulated quadrupole moment Q of −543 mb (Stone, IAEA, INDC(NDS)-0833, 2021).", "The hyperfine field rests on the calculated magnetic order, leaves out its orbital and dipolar parts, and isn't given as a value. At Sb in Pd₂MnSb it was 15% too large (Phys. Rev. C 13, OSTI 7362589).", "The isomer shift is against InSb, from the density at the nucleus by a straight line that is fitted to the measured shifts of 16 sites. In our tests that line put InSb itself at +0.47 mm/s, and not at zero. How well it ranks similar crystals hasn't been tested.", "Spin–orbit coupling is left out, which can move the gradients at and beside Bi and Sb. In our tests it moved some heavy elements' by next to nothing, and Bi's in Bi₂Se₃ by over half.", "The gradients are those of the magnetic state, whose order, uneven filling of the orbitals or slight distortion can give a site a gradient or an asymmetry that the structure's symmetry forbids.", "Where the asymmetry is near 1, the signs and Vzz's axis say little."], "caution": "The crystal's structure or ground state is in some doubt; see the notes after the results.", "structure": {"cell": {"a": 9.614, "c": 6.67}, "sites": [["La", "3f", 0.2545, 0, 0], ["La", "3g", 0.7471, 0, 0.5], ["La", "4h", "1/3", "2/3", 0.2561], ["Bi", "3f", 0.6155, 0, 0], ["Sb", "3g", 0.3832, 0, 0.5]], "relaxed_in": "r²SCAN+rVV10", "starting_structure": "a calculated one from the Alexandria database"}, "values": {"sites": {"Sb": {"isomer_shift_mm_per_s": 1.25, "quadrupole_coupling_mm_per_s": -2.3, "Vzz_1e21_V_per_m2": 5.25, "asymmetry": 0.83, "Vzz_axis": "along c", "contact_hyperfine_field_T": null}}}, "ground_state": {"method": "r²SCAN+rVV10", "program": "dft", "energy_above_hull_meV_per_atom": 16, "magnetic_order": "ferromagnetic", "kind_of_order_is_decided_in_this_method": false}, "notes_on_the_results": {"notes": ["At Sb the calculation gives a contact hyperfine field of −2.1 T, counted as positive along the crystal's net spin moment.", "The remaining notes are on the crystal's structure and ground state.", "The magnetic order is undecided, since the lowest states are too close to rank with confidence. DFT often gives a metal weak moments that the real one lacks, so this one's may not be real."]}, "run_times": {"this_property": ["r²SCAN+rVV10 single point with electric field gradients, 2 runs (16 atoms, spin-polarised): 3.4 min (490 k-points) and 12 min (200 k-points) on 16 vCPUs (AMD EPYC).", "r²SCAN+rVV10 single point (16 atoms, 288 k-points, spin-polarised): 14 min on 16 vCPUs (AMD EPYC).", "Together these used 8.0 vCPU-hours."]}}